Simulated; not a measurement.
{"formula": "Rh3B", "space_group": "Cmcm", "property": "relaxed structure and formation energy", "method": {"name": "r²SCAN", "program": "dft", "known_error": "On alloys and other crystals with few anions or none in our tests, it missed measured formation enthalpies by 0.05 eV per atom and volumes by 1.5% on average. Its competing phases and elements may have used any of our builds. Put on one zero, their energies agreed within 0.13 meV per atom in nine of ten, but about one magnetic run in fifty ended in another state."}, "notes": ["A learned potential took the relaxation's first steps, and DFT finished it. No distortion of lower symmetry was looked for, except any that an order of spins or orbitals brings, so the crystal may be unstable against one.", "The hull is built from a list of measured and predicted phases of these elements, in the same method. Most of those were relaxed by a learned potential and then loosely by DFT, which in a few left the potential's cell as it was.", "In our tests the cohesive energies of 22 transition metals missed by 0.4 eV per atom on average, and a compound carries its elements' errors in proportion.", "The states at the Fermi level are averaged over about 0.1 eV.", "A label such as Rh1 counts that element's sites, in the structure's order.", "The formation energy is relative to fcc Rh and α-rhombohedral B.", "The calculation leaves out spin–orbit coupling, which is strong on Rh, and can change or remove the moments, and with them the order and any gap."], "caution": "Some of these results are doubtful; see the notes after them.", "values": {"formation_energy_eV_per_atom": -0.216, "energy_above_hull_meV_per_atom": 21, "cohesive_energy_eV_per_atom": 5.84, "band_gap_eV": 0.0, "states_at_fermi_level_per_eV_per_atom": 0.96, "unenhanced_sommerfeld_coefficient_mJ_per_K2_per_mol_of_atoms": 2.26, "density_g_per_cm3": 11.07, "volume_Å3_per_atom": 11.98, "magnetic_order": "ferromagnetic", "kind_of_order_is_decided_in_this_method": true, "net_moment_μB_per_formula_unit": 1.24, "dimensions_of_bonding": 3, "is_polar": false, "nearest_neighbours_Å": {"Rh–B": 2.13}, "neighbours": {"Rh1": "2 B at 2.14 Å (81° apart) and 12 Rh at 2.79 to 2.86 Å [1 more B at 2.86 Å]", "Rh2": "3 B (2 at 2.13 and 1 at 2.76 Å, the nearest two 82° apart) and 11 Rh at 2.64 to 2.86 Å", "B": "8 Rh (4 at 2.13, 2 at 2.14 and 2 at 2.76 Å)"}, "lowest_mixture_of_other_formulas": [{"formula": "Rh2B", "space_group": "P2_1/m", "share_of_atoms": 0.75, "formation_energy_eV_per_atom": -0.316, "structure_is_from": "our own calculations"}, {"formula": "Rh", "share_of_atoms": 0.25}], "energy_above_that_mixture_meV_per_atom": 21}, "structure": {"cell": {"a": 2.787, "b": 8.974, "c": 7.667}, "sites": [["Rh", "4c", 0, 0.0896, 0.25], ["Rh", "8f", 0, 0.3662, 0.072], ["B", "4c", 0, 0.7711, 0.25]], "relaxed_in": "r²SCAN", "before_relaxation": {"source": "a calculated one, made by putting other elements into a structure from the Materials Project or the Crystallography Open Database and relaxing it with the learned potential PET-OMat", "space_group": "Cmcm", "cell": {"a": 2.78, "b": 9.061, "c": 7.731}, "sites": [["Rh", "4c", 0, 0.0892, 0.25], ["Rh", "8f", 0, 0.3669, 0.0722], ["B", "4c", 0, 0.7695, 0.25]]}}, "notes_on_the_results": {"notes": ["Another structure of this formula, one built by analogy with a form of Co₃B, in space group Pnma, lies 14 meV per atom above the crystal.", "DFT often gives a metal weak moments that the real one lacks, so this one's may not be real."]}, "run_times": {"relaxation_and_ground_state": ["The learned potential PET-MAD, first guess at the structure, which DFT may not use (8 atoms): 20 s on 4 vCPUs (AMD EPYC).", "r²SCAN single point, 6 runs (8 atoms): from 6 s (450 k-points, light settings) to 17 s (576 k-points, spin-polarised, light settings) on 4 vCPUs (AMD EPYC), summing to 80 s.", "r²SCAN single point, 9 runs (spin-polarised): from 9 s to 19 s (both of those: 16 atoms, 288 k-points, light settings) on 16 vCPUs (AMD EPYC), summing to 1.9 min.", "r²SCAN relaxation, 3 runs (8 atoms): from 7 s (432 k-points, 6 steps) to 12 s (432 k-points, spin-polarised, 5 steps) on 16 vCPUs (AMD EPYC), summing to 30 s.", "r²SCAN single point, 2 runs (8 atoms, 450 k-points, spin-polarised, light settings): 1.7 to 3.1 min each on 4 vCPUs (AMD EPYC).", "r²SCAN single point with band energies (8 atoms, 960 k-points, bands at 396 k-points, spin-polarised): 18 s on 16 vCPUs (AMD EPYC).", "Together these used 70 vCPU-minutes."]}}